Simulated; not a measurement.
{"formula": "Er(HSO4)3", "space_group": "P2_1/c", "property": "Bader charges", "method": {"name": "r²SCAN, with Bader's analysis of the density", "program": "our DFT code", "known_error": "In our tests on ten compounds of lanthanides with 4f in the core, our DFT code's charge on the lanthanide was 0.03 to 0.08 e higher than VASP's, and no other element's differed by more."}, "notes": ["Sites are numbered by element in the order of the structure's list, and are given only where an element's atoms differ by 0.05 e or more.", "A Bader charge is not an oxidation state: in a salt it's usually smaller, and in an alloy it also counts how the atoms share the space.", "Our own script averages the atoms' charges, and gives any maximum of the density on a bond between two like atoms of a non-metal or metalloid to those atoms.", "The remaining notes are on the crystal's structure and ground state.", "Er is calculated as trivalent, with its 4f electrons held in the core, so their moment and levels are left out. Its PAW file is pslibrary's, regenerated with an added f projector that was set by agreement with VASP.", "The gap in r²SCAN is usually too narrow, but the 4f levels that are left out, above all Pr's and Tb's, can really lie inside a wide gap, and make the real one narrower still."], "values": {"mean_charges_e": {"Er": 2.4, "H": 0.67, "S": 4.1, "O": -1.39}, "charges_of_unlike_sites_e": {"O1": -1.42, "O2": -1.32, "O3": -1.42, "O4": -1.42, "O5": -1.32, "O6": -1.44, "O7": -1.4, "O8": -1.42, "O9": -1.43, "O10": -1.41, "O11": -1.43, "O12": -1.3}, "mean_basin_volumes_Å3": {"Er": 12.3, "H": 1.5, "S": 3.5, "O": 15.7}}, "structure": {"cell": {"a": 5.202, "b": 13.547, "c": 13.242, "beta": 110.67}, "sites": [["Er", "4e", 0.2505, 0.1942, 0.4784], ["H", "4e", 0.0188, 0.5039, 0.3881], ["H", "4e", 0.2204, 0.6526, 0.7835], ["H", "4e", 0.3636, 0.578, 0.3097], ["S", "4e", 0.1152, 0.5605, 0.8909], ["S", "4e", 0.2108, 0.6248, 0.4907], ["S", "4e", 0.4508, 0.7019, 0.2274], ["O", "4e", 0.0188, 0.1945, 0.0458], ["O", "4e", 0.0721, 0.6036, 0.7777], ["O", "4e", 0.1273, 0.0865, 0.5838], ["O", "4e", 0.1394, 0.0451, 0.3807], ["O", "4e", 0.1676, 0.5519, 0.393], ["O", "4e", 0.1764, 0.7118, 0.1459], ["O", "4e", 0.2191, 0.5675, 0.5836], ["O", "4e", 0.3331, 0.213, 0.3169], ["O", "4e", 0.3612, 0.607, 0.967], ["O", "4e", 0.4764, 0.7303, 0.8167], ["O", "4e", 0.4725, 0.6704, 0.5011], ["O", "4e", 0.4884, 0.5944, 0.2708]], "relaxed_in": "r²SCAN", "starting_structure": "a calculated one from the Materials Project"}, "ground_state": {"method": "r²SCAN", "program": "our DFT code", "energy_above_hull_meV_per_atom": 0, "magnetic_order_without_4f_moments": "none"}, "run_times": {"this_property": ["Our DFT code, r²SCAN single point with Bader charges (76 atoms, 48 k-points): 91 s on 16 vCPUs (AMD EPYC)."]}}